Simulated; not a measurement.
{"material": "A free film of polar orthorhombic (Pmn2₁) HfO2 with (101) faces, 4 layers of cations thick, at its crystal's own lattice, bare", "series": ["A free film of HfO2 with faces that come from the fluorite cube's {100}, 4 layers of cations thick, at its crystal's own lattice, bare. What changes is the phase and its face.", "A free film of polar orthorhombic (Pmn2₁) HfO2 with (101) faces, at its crystal's own lattice, bare. What changes is the thickness."], "method": "Plane-wave PAW DFT in VASP 6.6.1, with static nuclei and a 600 eV cutoff, on a neutral periodic film of Hf8O16 with 14 Å of vacuum and a dipole correction. It was cut from the crystal's r²SCAN+rVV10 structure (indexed on a cell of 3.406, 5.131 and 3.787 Å at 90.0°, 90.0° and 90.0°), with a face of 5.093 × 5.131 Å at 90.0°. Energies are on a 2×2 k-mesh that is shifted off Γ. Levels are on a 2×2 one with Γ, which can miss a band's edge, and so are HSE06's energies, as differences from r²SCAN+rVV10's. One-shot HSE06 is HSE06's energy and levels on r²SCAN+rVV10's orbitals, without self-consistency. There is no vibrational energy, substrate or electrode. The learned potential PET-MAD, with an electrostatic term of ours, relaxed 371 arrangements of a face on 1 cut between the layers of cations, with the inside held, and then 37 whole films. With its steps, r²SCAN+rVV10 relaxed 5 structures, and this is the lowest. The others ended +0.21, +1.38, +1.38 and +1.67 eV from it. One that only DFT keeps may have little or no barrier against leaving its phase. No larger cell was searched, and no other phase unless the film fell into it. Every atom was free, with no symmetry. The other functionals' values are single points on that structure and on its crystal's. By our own marks, a film keeps its phase if at most a twentieth of its middle layers' bonds break, as few are new, and as vectors they lie within 0.35 Å of the crystal's on average. A bond that moves by over 1.2 Å counts as broken.", "known_errors": ["r²SCAN+rVV10's bare surface energies, as means over Wulff shapes, against 17 measured on oxides, nearly all by calorimetry on powders: 28% off on average (our mark is 25%), and 7 are too large in size; the changes between them are 79% off (mark 50%), and 37 of 49 go the right way. This missed our marks. The measurements disagree too: monoclinic ZrO2 has 3.45 J/m² by its heat of solution (Radha et al., 2009), and 1.93 by that of adsorbing water (Drazin and Castro, 2015).", "r²SCAN+rVV10's shifts of the outer atoms, against 18 from diffraction on TiO2, Al2O3, MgO and ZnO: 64% off on average (our mark is 40%), and 12 are too large in size; 16 of 18 have the right sign. This missed our marks.", "The crystals' ionisation energies in HSE06, one-shot or self-consistent, against 9 from photoemission on oxides and GaN: 7% off on average (our mark is 10%), and 3 are too large in size; the changes between them are 71% off (mark 50%), and 24 of 27 go the right way. This missed our marks.", "A search with twice the effort, from another seed, found a lower form, by over 0.02 J/m², in 0 of 40 bare films that keep their phase. The largest gain was 0.00 J/m², or 0% of their mean surface energy.", "The records give the forms so found, but a film with no such start may have missed as much.", "In PBEsol, Quantum ESPRESSO's energies for each area differ from VASP's by 1.1% on average, in 82 of our bare films.", "On average over the 348 of our bare HfO2 films that had both, one-shot HSE06 differs from self-consistent HSE06 by 0.3% in the energy for each area, +0.05 eV (+0.6%) in the ionisation energy and +0.13 eV (+2.5%) in the gap.", "Another code, our DFT code, with its own PAW files, puts the polar, antipolar and tetragonal crystals' r²SCAN+rVV10 energies over the monoclinic's within 2.1 meV per cation of VASP's, and within 3.5%."], "doubts": ["Some of these results are doubtful; see the notes after them."], "thickness_at_the_crystal's_density_nm": 1.01, "r²SCAN+rVV10_phase": "Of the 42 bonds that its middle has as cut, it has broken 3, and it has made 3 new. As vectors they lie 0.66 Å from the crystal's. The coordination there is 6.1. So it has left its phase, as it was cut. Of the compound's crystals that we calculated, each turned and strained to fit, the nearest to its middle is monoclinic (P2₁/c), with the atoms a root-mean-square 0.24 Å off, and the next is non-polar orthorhombic (Pbcn), at 0.32 Å. That is no close fit.", "energies": {"about": "The film's energy over that of its crystal, for the area of its two faces, so it's their mean.", "excess_energy_J_per_m2": {"r²SCAN+rVV10": 1.72, "r²SCAN": 1.425, "PBEsol": 1.385, "LDA": 1.701, "one-shot HSE06": 1.245, "HSE06": 1.242, "spread_as_percent_of_the_main_value": 28}, "the_compound's_usual_phase": "monoclinic (P2₁/c)", "the_film's_energy_over_that_phase's_crystal_meV_per_cation": {"r²SCAN+rVV10": 811.2, "r²SCAN": 706.0, "PBEsol": 680.0, "LDA": 794.7, "one-shot HSE06": 644.0, "HSE06": 642.3}, "its_own_crystal's_part_of_that_meV_per_cation": {"r²SCAN+rVV10": 109.9, "r²SCAN": 125.0, "PBEsol": 115.1, "LDA": 101.0, "one-shot HSE06": 136.2, "HSE06": 135.6}}, "r²SCAN+rVV10_stress": {"about": "The film's stress beyond its crystal's, as the mean of its two faces. It's positive where a face would shrink, and x is along the cell's first axis.", "excess_stress_N_per_m": {"xx": 2.71, "yy": 3.06, "xy": -5.74}}, "r²SCAN+rVV10_polarisation": {"the_crystal's_bound_charge_by_formal_charges": "0.66 e on each face of the cell (41 μC/cm²), positive on the top"}, "levels_eV": {"the_top's_vacuum_over_the_bottom's": {"r²SCAN+rVV10": 0.0, "r²SCAN": 0.0, "PBEsol": 0.0, "LDA": 0.0, "HSE06": 0.0}, "about_the_edges": "Against the vacuum beside each face. The film's own edges are its last filled and first empty levels, wherever in the film they lie.", "the_film's_own_edges": {"r²SCAN+rVV10": {"top": {"ionisation_energy": 7.45, "electron_affinity": 3.25}, "bottom": {"ionisation_energy": 7.45, "electron_affinity": 3.25}, "gap": 4.2}, "one-shot HSE06": {"top": {"ionisation_energy": 8.22, "electron_affinity": 2.81}, "bottom": {"ionisation_energy": 8.22, "electron_affinity": 2.81}, "gap": 5.41}, "HSE06": {"top": {"ionisation_energy": 8.16, "electron_affinity": 2.88}, "bottom": {"ionisation_energy": 8.17, "electron_affinity": 2.88}, "gap": 5.28}}}, "r²SCAN+rVV10_structure": {"about": "Coordinations are Hoppe's effective ones, with their weighted bond lengths. An anion's charge is Bader's, with its hydrogens'. A face's anions are those down to 1.2 Å under its outer layer of cations.", "space_group_within_0.05_A": "P-1", "its_cut_leaves_two_like_faces": false, "the_crystal": {"coordination": 6.7, "bond_A": 2.128, "bader_charge_e": 2.66, "anions": ["4 O on 3 cations at 2.09 Å, -1.31 e", "4 O on 4 cations at 2.19 Å, -1.34 e"]}, "layers_of_cations_from_the_top": {"coordination": [4.8, 6.1, 6.1, 4.8], "bond_A": [2.048, 2.104, 2.104, 2.048], "bader_charge_e": [2.59, 2.65, 2.65, 2.59]}, "spacings_between_them_A": [2.65, 2.653, 2.65], "their_changes_from_the_crystal's_percent": [4.6, 4.7, 4.6], "each_face's_anions_and_any_foreign_ones_inside": {"top": ["2 O on 2 cations at 2.02 Å, -1.27 e", "1 O on 3 cations at 2.05 Å, -1.28 e", "1 O on 4 cations at 2.23 Å, -1.36 e"], "bottom": ["2 O on 2 cations at 2.02 Å, -1.27 e", "1 O on 3 cations at 2.05 Å, -1.28 e", "1 O on 4 cations at 2.23 Å, -1.36 e"]}, "cell_A": [[5.093, 0.0, 0.0], [0.0, 5.131, 0.0], [0.0, 0.0, 24.0]], "fractional_positions": {"O": "0.4157 0.4353 0.7075; 0.8766 0.9253 0.6970; 0.9258 0.4335 0.6370; 0.3359 0.9741 0.6235; 0.3958 0.4838 0.5994; 0.7979 0.0245 0.5837; 0.8633 0.5219 0.5273; 0.2529 0.9748 0.5099; 0.3293 0.4681 0.4901; 0.7189 0.9211 0.4727; 0.7843 0.4184 0.4163; 0.1865 0.9591 0.4006; 0.2465 0.4688 0.3765; 0.6564 0.0094 0.3630; 0.7057 0.5175 0.3029; 0.1666 0.0076 0.2925", "Hf": "0.1718 0.6804 0.6701; 0.6421 0.1881 0.6612; 0.1074 0.2619 0.5626; 0.5566 0.7647 0.5479; 0.0257 0.6783 0.4521; 0.4749 0.1811 0.4374; 0.9402 0.2548 0.3388; 0.4106 0.7625 0.3299"}}, "notes_on_the_results": {"doubts": ["This film has left the phase that it was cut from, so its values are those of what it became, and its energy for each area isn't that phase's surface energy. "]}, "run_times": ["a crystal's r²SCAN+rVV10 relaxation in VASP, with steps from PET-MAD, 6 runs (12 atoms): 264 to 519 s each on 8 vCPUs (AMD EPYC).", "a search of the faces with the learned potential PET-MAD, 2 runs (24 atoms): 130 to 236 s each on 16 vCPUs (Intel Xeon).", "a film's r²SCAN+rVV10 relaxation in VASP, with steps from PET-MAD, 6 runs (24 atoms): 229 to 2,211 s each on 16 vCPUs (AMD EPYC, Intel Xeon).", "a film's single points in VASP, in r²SCAN+rVV10, r²SCAN, PBEsol and the LDA, with Bader's charges by critic2 (24 atoms): 424 s on 16 vCPUs (Intel Xeon).", "a film's one-shot HSE06 single point in VASP, after one in r²SCAN+rVV10 (24 atoms): 246 s on 16 vCPUs (AMD EPYC).", "a film's HSE06 single point in VASP, after one in r²SCAN+rVV10 (24 atoms): 898 s on 16 vCPUs (AMD EPYC).", "a crystal's single points in VASP, in r²SCAN+rVV10, r²SCAN, PBEsol and the LDA, with Bader's charges by critic2, 2 runs (12 atoms): 176 to 302 s each on 8 vCPUs (AMD EPYC).", "a crystal's one-shot HSE06 single point in VASP, after one in r²SCAN+rVV10, 3 runs (12 atoms): 91 to 155 s each on 8 vCPUs (AMD EPYC).", "a crystal's HSE06 single point in VASP, after one in r²SCAN+rVV10 (12 atoms): 715 s on 16 vCPUs (AMD EPYC).", "a crystal's HSE06 single point in VASP, after one in r²SCAN+rVV10, 2 runs (12 atoms): 583 to 634 s each on 32 vCPUs (AMD EPYC).", "a crystal's r²SCAN+rVV10 relaxation in VASP, with steps from PET-MAD, 3 runs (12 to 24 atoms): 415 to 482 s each on 16 vCPUs (AMD EPYC).", "a crystal's single points in VASP, in r²SCAN+rVV10, r²SCAN, PBEsol and the LDA, with Bader's charges by critic2 (12 atoms): 176 s on 16 vCPUs (AMD EPYC)."]}